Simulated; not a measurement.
{"film": "amorphous In–Ga–Zn oxide (In:Ga:Zn = 5:1:6)", "defect": "an oxygen vacancy", "method": "Plane-wave PAW DFT in VASP 6.6.1, with the potentials In_d, Ga_d_GW, Zn, O and H, at 450 eV, in a periodic amorphous cell of about 72 metal atoms, made self-consistent at the one k-point (¼, ¼, ¼). Each run begins with a rough one in PBEsol, which in a charged cell gives a BRMIX warning, as it starts from neutral atoms. Every run is a single point at a structure that r²SCAN relaxed in our DFT code, in a cell that a learned potential had quenched. A defect's structure is a minimum from a search about one site. It needn't be the lowest there, nor its charge the stable one. The cell has one defect for about 100 O, and a uniform background cancels any charge. Its O are matched to the perfect film's by the least movement, which also names any vacant site, and a distance from the defect is from the nearest of that site and its H. The O K edge is the absorption of X-rays by one O's 1s electron, in the dipole approximation, as the mean of three polarisations. The cell is made self-consistent, without spin, with a whole 1s electron or half of one taken from that O and from the cell, in the meta-GGA r²SCAN or LAK. With that density held, the empty levels are found at four special k-points. A line's energy is its level, plus the cost in total energy of the whole hole in the same functional, plus one constant for each method, which puts crystalline ZnO's highest peak at 537.6 eV, the median of seven published spectra, which span 1.1 eV. Lines are Gaussians, 1 eV wide at half height, and there are no vibrations or excitations of a second electron. Everything is for 528 to 548 eV. The edge is where the cross-section first reaches 0.25 Mb, the mean energy is weighted by it, and a peak is a maximum that stands out by 3% of the highest. An initial-state shift is the depth of r²SCAN's 1s level with no hole, less the mean in the perfect cell. For that, the levels of the half of the atoms that lie furthest from the defect are aligned with the perfect cell's. The O is the hydroxyl's, or at a vacancy the one within 4 Å whose level the vacancy changes most, up or down. It's compared with the O at the same site of the perfect film. A film's spectrum would be the mean over all its O. In, Ga and Zn count as bonded to O within 2.65, 2.35 and 2.5 Å, and to H within 2.45, 2.2 and 2.25, and H to O within 1.3.", "film's_making": "The film is modelled by 7 cubic, periodic and stoichiometric cells of 162 atoms, with no surface and no hydrogen of their own. A learned potential cooled each from a melt, at 10 K/ps from 1,900 to 700 K, at no pressure. 1 more of this film's cells was dropped for beginning to crystallise. r²SCAN relaxed the cells to zero pressure, though a cube keeps a shear stress of about 1 GPa, and aged them: it put a vacancy (neutral, and +2) or a proton at each O, or a hydride beside each metal atom, relaxed, undid that and relaxed again, and kept any form that was over 0.04 eV lower with no O–O or metal–metal bond. A wider search can still find lower ones. A sputtered or ALD film isn't made so, and its structure may differ.", "known_errors": "At three sites in r²SCAN with a whole hole, a 3×3×3 mesh in place of the four k-points changed the cross-section by 1% on average, and moved the edge and peaks by at most 0.1 eV, though a faint peak can come or go. No larger cell was tried, and no second code has repeated a spectrum.", "lab_check": "Six measured peaks of crystalline β-Ga₂O₃, In₂O₃ and Mg(OH)₂ were compared with our nearest ones. On the scale that we had fixed beforehand, from the highest peaks of ZnO and MgO, r²SCAN's with a whole hole were 1.0 eV off on average, or 30% of the peaks' spacing, which misses our bar of 15%. That matched different peaks of MgO, so after seeing the spectra we set the scale here on ZnO alone. On it the miss is 0.5 eV (15%) with a whole hole in either functional, which is no fresh test. Half a hole does as well on the oxides, but gives no separate first peak in the hydroxide. The heights weren't checked, and we found no measured spectrum of a film like these or of a defect.", "series": "O K edges: oxygen vacancies in amorphous In–Ga–Zn oxide (In:Ga:Zn = 5:1:6)", "cell": {"name": "cell 6, site 82", "atoms_with_no_defect": "In30 Ga6 Zn36 O90", "side_Å": 12.75, "film's_density_g/cm³": 6.14}, "charge": "0", "metals_about_the_vacant_site_in_the_perfect_film": "InZn3", "atoms_within_4_Å_of_the_defect_or_described_below,_by_their_numbers_in_this_cell,_xyz_in_Å": "the vacant site: 0.00 0.00 0.00; In 26: -1.41 0.84 -0.67; Zn 40: 1.80 0.26 -0.70; Zn 54: -0.30 0.42 2.02; Zn 44: -0.07 -2.58 0.71; O 98: -0.61 -1.49 2.22; O 155: 1.32 1.33 2.52; O 130: -3.18 -0.52 -0.12; O 80: 1.98 -0.31 -2.55; O 133: 3.20 -0.68 0.19; O 74: -1.91 0.23 -2.65; O 156: 2.57 2.03 -0.53; O 138: -1.74 -3.14 0.11; O 83: 0.04 2.21 -2.86; Zn 64: 2.66 2.18 1.34; O 123: -2.70 2.50 -0.52; O 145: 1.60 -3.27 0.77; In 11: -2.84 -1.96 1.50; In 29: 0.13 0.28 -3.75; O 153: -1.44 1.27 3.31; Zn 67: 1.49 3.04 -1.87; Ga 30: 3.01 -2.20 1.12", "O": "atom 83", "is": "the most changed O within 4 Å", "neighbours_(and_how_many_O_each_metal_has)": "Zn at 1.94 Å (4 O), Zn at 1.94 Å (4 O), In at 2.14 Å (6 O)", "from_the_defect_Å": 3.61, "in_the_perfect_film": "Zn at 2.00 Å (4 O), Zn at 2.02 Å (4 O), In at 2.20 Å (6 O), In at 2.50 Å (5 O)", "moved_from_there_Å": 0.25, "initial-state_shift_in_r²SCAN_eV": -0.03, "of_which_the_change_from_the_perfect_film_eV": -0.5, "absorption_in_the_perfect_film": {"cross-section_in_Mb_at_every_0.5_eV_from_528_eV": {"r²SCAN, whole hole": "0.00 0.00 0.00 0.00 0.00 0.01 0.06 0.22 0.52 0.86 1.06 1.07 1.06 1.08 1.02 0.76 0.60 0.63 0.63 0.62 0.58 0.52 0.46 0.42 0.39 0.35 0.31 0.29 0.32 0.35 0.36 0.35 0.34 0.38 0.42 0.43 0.40 0.34 0.32 0.31 0.30", "r²SCAN, half a hole": "0.00 0.00 0.00 0.00 0.01 0.05 0.15 0.32 0.55 0.77 0.91 1.07 1.25 1.35 1.19 0.90 0.83 0.87 0.88 0.83 0.73 0.66 0.62 0.57 0.49 0.40 0.36 0.38 0.42 0.43 0.42 0.39 0.40 0.45 0.48 0.46 0.41 0.38 0.36 0.32 0.32", "LAK, whole hole": "0.00 0.00 0.00 0.00 0.00 0.01 0.06 0.25 0.56 0.89 1.06 1.06 1.06 1.07 0.98 0.72 0.57 0.59 0.59 0.58 0.56 0.50 0.45 0.41 0.38 0.35 0.30 0.29 0.31 0.33 0.34 0.35 0.35 0.38 0.41 0.42 0.38 0.32 0.30 0.30 0.29"}, "peaks_in_eV_(and_Mb)": {"r²SCAN, whole hole": "534.5 (1.08), 536.8 (0.64), 545.4 (0.43)", "r²SCAN, half a hole": "534.5 (1.35), 536.9 (0.88), 545.1 (0.48)", "LAK, whole hole": "534.3 (1.07), 545.3 (0.43)"}, "edge_eV": {"r²SCAN, whole hole": 531.57, "r²SCAN, half a hole": 531.31, "LAK, whole hole": 531.51}, "mean_energy_eV": {"r²SCAN, whole hole": 537.99, "r²SCAN, half a hole": 538.02, "LAK, whole hole": 537.92}}, "absorption_with_the_defect": {"cross-section_in_Mb_at_every_0.5_eV_from_528_eV": {"r²SCAN, whole hole": "0.00 0.00 0.00 0.00 0.01 0.06 0.14 0.26 0.43 0.70 0.91 0.95 0.97 0.96 0.88 0.75 0.65 0.62 0.65 0.68 0.63 0.51 0.46 0.48 0.46 0.38 0.33 0.34 0.36 0.40 0.42 0.38 0.38 0.41 0.45 0.46 0.43 0.38 0.35 0.33 0.33", "r²SCAN, half a hole": "0.00 0.00 0.00 0.02 0.06 0.12 0.21 0.31 0.48 0.65 0.76 0.96 1.11 1.12 0.99 0.86 0.79 0.82 0.92 0.90 0.73 0.63 0.65 0.63 0.51 0.44 0.42 0.44 0.47 0.50 0.46 0.42 0.44 0.48 0.52 0.51 0.47 0.42 0.37 0.36 0.38", "LAK, whole hole": "0.00 0.00 0.00 0.00 0.02 0.06 0.15 0.27 0.45 0.74 0.92 0.94 0.94 0.93 0.86 0.73 0.63 0.59 0.61 0.65 0.60 0.49 0.45 0.47 0.45 0.37 0.32 0.32 0.35 0.38 0.40 0.37 0.37 0.40 0.44 0.45 0.41 0.37 0.35 0.32 0.33"}, "peaks_in_eV_(and_Mb)": {"r²SCAN, whole hole": "534.0 (0.97), 537.5 (0.68), 542.9 (0.42), 545.4 (0.46)", "r²SCAN, half a hole": "534.3 (1.14), 537.2 (0.94), 542.4 (0.50), 545.1 (0.52)", "LAK, whole hole": "533.9 (0.95), 537.5 (0.65), 542.9 (0.40), 545.3 (0.45)"}, "edge_eV": {"r²SCAN, whole hole": 531.47, "r²SCAN, half a hole": 531.23, "LAK, whole hole": 531.42}, "mean_energy_eV": {"r²SCAN, whole hole": 538.31, "r²SCAN, half a hole": 538.36, "LAK, whole hole": 538.26}}, "change_from_the_perfect_film_eV": {"edge": {"r²SCAN, whole hole": -0.1, "r²SCAN, half a hole": -0.07, "LAK, whole hole": -0.08}, "mean energy": {"r²SCAN, whole hole": 0.32, "r²SCAN, half a hole": 0.35, "LAK, whole hole": 0.34}}, "run_times": ["r²SCAN ground state, with core levels and field gradients, in VASP, 2 runs (161 to 162 atoms): 634 to 729 s each on 16 vCPUs (AMD EPYC, Intel Xeon).", "r²SCAN single point with a core hole, and its absorption at that density, in VASP, 2 runs (161 to 162 atoms): 1,649 to 1,896 s each on 16 vCPUs (AMD EPYC).", "r²SCAN single point with half a core hole, and its absorption at that density, in VASP, 2 runs (161 to 162 atoms): 1,896 to 4,511 s each on 16 vCPUs (AMD EPYC, Intel Xeon).", "LAK single point with a core hole, and its absorption at that density, in VASP, 2 runs (161 to 162 atoms): 1,525 to 2,174 s each on 16 vCPUs (AMD EPYC, Intel Xeon).", "LAK ground state, with core levels and field gradients, in VASP, 2 runs (161 to 162 atoms): 693 to 1,135 s each on 16 vCPUs (AMD EPYC)."]}